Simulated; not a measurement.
{"material": "amorphous Ta₀.₆Nb₀.₄O₂.₅ on 4H-SiC", "family": "amorphous insulators on GaN and silicon carbide", "design": {"channel": "4H-SiC", "host": "Ta", "guest": "Nb", "share": 0.4, "nitrogen": 0}, "what": "one periodic stack of amorphous Ta₀.₆Nb₀.₄O₂.₅ and 4H-SiC(0001), with two interfaces", "formula": "Nb10Ta16C120H24O77Si120", "method": "Quenched from the melt with the learned potential PET-MAD, and partly relaxed in r²SCAN with the channel's inner planes held. The barriers use this stack's line-up, HSE06 edges for the channel, and dielectric-dependent PBE0 edges for the vibrating glass. The channel is two mirrored halves, whose backs are capped with hydrogen and face each other across a gap.", "check_against_measurements": {"summary": "Barriers for holes were compared with 18 photoemission values from three groups, mostly of simple oxides on GaN. A change of insulator within one group's values was 0.63 eV off, against 1.03 eV for predicting no change, but among the metal oxides alone it was hardly better than predicting no change. Barriers for electrons failed the same check (1.6 eV off, no better than no change), and oxynitrides, the interface's own dipole and the other properties are unchecked.", "properties": {"barrier for holes": {"bar": "missed, with an error in a change of 0.63 eV, where 0.5 was allowed and predicting no change gives 1.03", "least_change_taken_as_resolved": "0.65 eV"}}, "failed": {"barrier for electrons": "an error in a change of 1.63 eV, against a bar of 0.50 and 1.60 for predicting no change"}}, "known_limit": "Against 12 measured cases on GaN and SiC, ten of this method's conduction edges were within about 0.8 eV, as often high as low. MgO's was about 3 eV too low, and that of an oxide of Al and Ti 1.5 eV too high. So a change in the barrier for electrons between insulators was no better than predicting none.", "caveats": ["By our own rule, a cell is partly crystallised if its cations' strongest Bragg peak is over half a perfect crystal's. Glassy ones have 0.15 to 0.4 of it, and some lie between.", "The hybrid's gaps of these glasses can miss those of real films by about 2 eV either way. Silica's is 9.9 eV against a measured 8.9 (Afanas'ev and Stesmans, 2000), and MgO's barriers on GaN are 2.3 eV for holes and 0.1 for electrons, against a measured 1.2 and 2.8 (Supardan and colleagues, 2019)."], "quench_ps": 13.8, "partly_crystallised": false, "strongest_bragg_peak_of_the_cations": 0.322, "barriers_ev": {"electrons": 0.125, "holes": 2.157}, "r2scan_gap_at_one_k_point_ev": 2.191, "largest_force_left_ev_angstrom": 0.081, "structure_from_learned_potential": {"lattice_angstrom": [[9.228, 5.328, 0.0], [-9.228, 5.328, 0.0], [0.0, 0.0, 45.448]], "sites_fractional": [["Si", 0.0017, 0.4982, 0.6009], ["Si", 0.1635, 0.8295, 0.6035], ["Si", 0.9993, 0.0035, 0.6044], ["Si", 0.1677, 0.3308, 0.6031], ["Si", 0.3282, 0.6646, 0.6037], ["Si", 0.3284, 0.1612, 0.6033], ["Si", 0.4988, 0.4968, 0.6015], ["Si", 0.6617, 0.8336, 0.604], ["Si", 0.4917, 0.999, 0.6054], ["Si", 0.6669, 0.3347, 0.6033], ["Si", 0.8303, 0.6642, 0.6031], ["Si", 0.8332, 0.1712, 0.6042], ["C", 0.165, 0.6656, 0.5883], ["C", 0.3289, 0.9967, 0.589], ["C", 0.1656, 0.1653, 0.5886], ["C", 0.3325, 0.4999, 0.5896], ["C", 0.4958, 0.8334, 0.5906], ["C", 0.4982, 0.3289, 0.5892], ["C", 0.6651, 0.668, 0.5894], ["C", 0.83, 0.001, 0.5909], ["C", 0.6632, 0.1654, 0.5907], ["C", 0.8331, 0.499, 0.5888], ["C", 0.9971, 0.8333, 0.5906], ["C", 0.0005, 0.3309, 0.5887], ["Si", 0.1667, 0.6669, 0.5473], ["Si", 0.3326, 0.9993, 0.5479], ["Si", 0.1665, 0.1662, 0.5476], ["Si", 0.3329, 0.5, 0.5478], ["Si", 0.499, 0.8336, 0.5484], ["Si", 0.4996, 0.3319, 0.5477], ["Si", 0.6666, 0.6675, 0.5477], ["Si", 0.8327, 0.0004, 0.5484], ["Si", 0.6656, 0.1661, 0.5484], ["Si", 0.8331, 0.4998, 0.5474], ["Si", 0.9997, 0.8337, 0.5483], ["Si", 0.0, 0.3324, 0.5475], ["C", 0.1667, 0.5, 0.5339], ["C", 0.3333, 0.8333, 0.5339], ["C", 0.1667, 1.0, 0.5339], ["C", 0.3333, 0.3333, 0.5339], ["C", 0.5, 0.6667, 0.5339], ["C", 0.5, 0.1667, 0.5339], ["C", 0.6667, 0.5, 0.5339], ["C", 0.8333, 0.8333, 0.5339], ["C", 0.6667, 1.0, 0.5339], ["C", 0.8333, 0.3333, 0.5339], ["C", 0.0, 0.6667, 0.5339], ["C", 0.0, 0.1667, 0.5339], ["Si", 0.1667, 0.5, 0.4922], ["Si", 0.3333, 0.8333, 0.4922], ["Si", 0.1667, 1.0, 0.4922], ["Si", 0.3333, 0.3333, 0.4922], ["Si", 0.5, 0.6667, 0.4922], ["Si", 0.5, 0.1667, 0.4922], ["Si", 0.6667, 0.5, 0.4922], ["Si", 0.8333, 0.8333, 0.4922], ["Si", 0.6667, 1.0, 0.4922], ["Si", 0.8333, 0.3333, 0.4922], ["Si", 0.0, 0.6667, 0.4922], ["Si", 0.0, 0.1667, 0.4922], ["C", 0.1667, 0.6667, 0.4783], ["C", 0.3333, 0.0, 0.4783], ["C", 0.1667, 0.1667, 0.4783], ["C", 0.3333, 0.5, 0.4783], ["C", 0.5, 0.8333, 0.4783], ["C", 0.5, 0.3333, 0.4783], ["C", 0.6667, 0.6667, 0.4783], ["C", 0.8333, 0.0, 0.4783], ["C", 0.6667, 0.1667, 0.4783], ["C", 0.8333, 0.5, 0.4783], ["C", 0.0, 0.8333, 0.4783], ["C", 0.0, 0.3333, 0.4783], ["Si", 0.1667, 0.6667, 0.4368], ["Si", 0.3333, 0.0, 0.4368], ["Si", 0.1667, 0.1667, 0.4368], ["Si", 0.3333, 0.5, 0.4368], ["Si", 0.5, 0.8333, 0.4368], ["Si", 0.5, 0.3333, 0.4368], ["Si", 0.6667, 0.6667, 0.4368], ["Si", 0.8333, 0.0, 0.4368], ["Si", 0.6667, 0.1667, 0.4368], ["Si", 0.8333, 0.5, 0.4368], ["Si", 0.0, 0.8333, 0.4368], ["Si", 0.0, 0.3333, 0.4368], ["C", 1.0, 0.5, 0.423], ["C", 0.1667, 0.8333, 0.423], ["C", 0.0, 0.0, 0.423], ["C", 0.1667, 0.3333, 0.423], ["C", 0.3333, 0.6667, 0.423], ["C", 0.3333, 0.1667, 0.423], ["C", 0.5, 0.5, 0.423], ["C", 0.6667, 0.8333, 0.423], ["C", 0.5, 1.0, 0.423], ["C", 0.6667, 0.3333, 0.423], ["C", 0.8333, 0.6667, 0.423], ["C", 0.8333, 0.1667, 0.423], ["Si", 1.0, 0.5, 0.3814], ["Si", 0.1667, 0.8333, 0.3814], ["Si", 0.0, 0.0, 0.3814], ["Si", 0.1667, 0.3333, 0.3814], ["Si", 0.3333, 0.6667, 0.3814], ["Si", 0.3333, 0.1667, 0.3814], ["Si", 0.5, 0.5, 0.3814], ["Si", 0.6667, 0.8333, 0.3814], ["Si", 0.5, 1.0, 0.3814], ["Si", 0.6667, 0.3333, 0.3814], ["Si", 0.8333, 0.6667, 0.3814], ["Si", 0.8333, 0.1667, 0.3814], ["C", 0.1667, 0.6667, 0.3675], ["C", 0.3333, 0.0, 0.3675], ["C", 0.1667, 0.1667, 0.3675], ["C", 0.3333, 0.5, 0.3675], ["C", 0.5, 0.8333, 0.3675], ["C", 0.5, 0.3333, 0.3675], ["C", 0.6667, 0.6667, 0.3675], ["C", 0.8333, 0.0, 0.3675], ["C", 0.6667, 0.1667, 0.3675], ["C", 0.8333, 0.5, 0.3675], ["C", 0.0, 0.8333, 0.3675], ["C", 0.0, 0.3333, 0.3675], ["H", 0.1667, 0.6667, 0.344], ["H", 0.3333, 0.0, 0.344], ["H", 0.1667, 0.1667, 0.344], ["H", 0.3333, 0.5, 0.344], ["H", 0.5, 0.8333, 0.344], ["H", 0.5, 0.3333, 0.344], ["H", 0.6667, 0.6667, 0.344], ["H", 0.8333, 0.0, 0.344], ["H", 0.6667, 0.1667, 0.344], ["H", 0.8333, 0.5, 0.344], ["H", 0.0, 0.8333, 0.344], ["H", 0.0, 0.3333, 0.344], ["Si", 0.0014, 0.5079, 0.9995], ["Si", 0.1673, 0.8382, 0.0007], ["Si", 0.0057, 0.0066, 0.0001], ["Si", 0.1658, 0.3413, 0.9993], ["Si", 0.3325, 0.67, 0.0002], ["Si", 0.3368, 0.1695, 0.0014], ["Si", 0.4984, 0.5009, 0.9987], ["Si", 0.6667, 0.8358, 0.9997], ["Si", 0.5021, 0.0039, 0.0006], ["Si", 0.6684, 0.3345, 0.0011], ["Si", 0.8368, 0.6715, 0.9996], ["Si", 0.8308, 0.1627, 0.9981], ["C", 0.1672, 0.671, 0.0144], ["C", 0.3347, 0.0023, 0.0145], ["C", 0.1705, 0.1745, 0.0135], ["C", 0.3347, 0.5033, 0.0136], ["C", 0.5004, 0.8358, 0.0136], ["C", 0.5018, 0.3373, 0.0138], ["C", 0.6663, 0.6674, 0.0122], ["C", 0.8355, 0.0007, 0.0134], ["C", 0.669, 0.1682, 0.0143], ["C", 0.8341, 0.5037, 0.0136], ["C", 0.0008, 0.8378, 0.0143], ["C", 0.9963, 0.3353, 0.0124], ["Si", 0.1667, 0.6673, 0.0555], ["Si", 0.3335, 0.0, 0.0557], ["Si", 0.1673, 0.1684, 0.0553], ["Si", 0.3337, 0.5003, 0.0551], ["Si", 0.5, 0.8338, 0.0553], ["Si", 0.5001, 0.3343, 0.0555], ["Si", 0.6665, 0.6666, 0.0548], ["Si", 0.8338, 0.0001, 0.0551], ["Si", 0.6676, 0.1668, 0.0555], ["Si", 0.8338, 0.5007, 0.0553], ["Si", 0.9999, 0.8341, 0.0555], ["Si", 0.9989, 0.3334, 0.0546], ["C", 0.1667, 0.5, 0.0691], ["C", 0.3333, 0.8333, 0.0691], ["C", 0.1667, 1.0, 0.0691], ["C", 0.3333, 0.3333, 0.0691], ["C", 0.5, 0.6667, 0.0691], ["C", 0.5, 0.1667, 0.0691], ["C", 0.6667, 0.5, 0.0691], ["C", 0.8333, 0.8333, 0.0691], ["C", 0.6667, 1.0, 0.0691], ["C", 0.8333, 0.3333, 0.0691], ["C", 0.0, 0.6667, 0.0691], ["C", 0.0, 0.1667, 0.0691], ["Si", 0.1667, 0.5, 0.1108], ["Si", 0.3333, 0.8333, 0.1108], ["Si", 0.1667, 1.0, 0.1108], ["Si", 0.3333, 0.3333, 0.1108], ["Si", 0.5, 0.6667, 0.1108], ["Si", 0.5, 0.1667, 0.1108], ["Si", 0.6667, 0.5, 0.1108], ["Si", 0.8333, 0.8333, 0.1108], ["Si", 0.6667, 1.0, 0.1108], ["Si", 0.8333, 0.3333, 0.1108], ["Si", 0.0, 0.6667, 0.1108], ["Si", 0.0, 0.1667, 0.1108], ["C", 0.1667, 0.6667, 0.1247], ["C", 0.3333, 0.0, 0.1247], ["C", 0.1667, 0.1667, 0.1247], ["C", 0.3333, 0.5, 0.1247], ["C", 0.5, 0.8333, 0.1247], ["C", 0.5, 0.3333, 0.1247], ["C", 0.6667, 0.6667, 0.1247], ["C", 0.8333, 0.0, 0.1247], ["C", 0.6667, 0.1667, 0.1247], ["C", 0.8333, 0.5, 0.1247], ["C", 0.0, 0.8333, 0.1247], ["C", 0.0, 0.3333, 0.1247], ["Si", 0.1667, 0.6667, 0.1662], ["Si", 0.3333, 0.0, 0.1662], ["Si", 0.1667, 0.1667, 0.1662], ["Si", 0.3333, 0.5, 0.1662], ["Si", 0.5, 0.8333, 0.1662], ["Si", 0.5, 0.3333, 0.1662], ["Si", 0.6667, 0.6667, 0.1662], ["Si", 0.8333, 0.0, 0.1662], ["Si", 0.6667, 0.1667, 0.1662], ["Si", 0.8333, 0.5, 0.1662], ["Si", 0.0, 0.8333, 0.1662], ["Si", 0.0, 0.3333, 0.1662], ["C", 1.0, 0.5, 0.1799], ["C", 0.1667, 0.8333, 0.1799], ["C", 0.0, 0.0, 0.1799], ["C", 0.1667, 0.3333, 0.1799], ["C", 0.3333, 0.6667, 0.1799], ["C", 0.3333, 0.1667, 0.1799], ["C", 0.5, 0.5, 0.1799], ["C", 0.6667, 0.8333, 0.1799], ["C", 0.5, 1.0, 0.1799], ["C", 0.6667, 0.3333, 0.1799], ["C", 0.8333, 0.6667, 0.1799], ["C", 0.8333, 0.1667, 0.1799], ["Si", 1.0, 0.5, 0.2216], ["Si", 0.1667, 0.8333, 0.2216], ["Si", 0.0, 0.0, 0.2216], ["Si", 0.1667, 0.3333, 0.2216], ["Si", 0.3333, 0.6667, 0.2216], ["Si", 0.3333, 0.1667, 0.2216], ["Si", 0.5, 0.5, 0.2216], ["Si", 0.6667, 0.8333, 0.2216], ["Si", 0.5, 1.0, 0.2216], ["Si", 0.6667, 0.3333, 0.2216], ["Si", 0.8333, 0.6667, 0.2216], ["Si", 0.8333, 0.1667, 0.2216], ["C", 0.1667, 0.6667, 0.2355], ["C", 0.3333, 0.0, 0.2355], ["C", 0.1667, 0.1667, 0.2355], ["C", 0.3333, 0.5, 0.2355], ["C", 0.5, 0.8333, 0.2355], ["C", 0.5, 0.3333, 0.2355], ["C", 0.6667, 0.6667, 0.2355], ["C", 0.8333, 0.0, 0.2355], ["C", 0.6667, 0.1667, 0.2355], ["C", 0.8333, 0.5, 0.2355], ["C", 0.0, 0.8333, 0.2355], ["C", 0.0, 0.3333, 0.2355], ["H", 0.1667, 0.6667, 0.259], ["H", 0.3333, 0.0, 0.259], ["H", 0.1667, 0.1667, 0.259], ["H", 0.3333, 0.5, 0.259], ["H", 0.5, 0.8333, 0.259], ["H", 0.5, 0.3333, 0.259], ["H", 0.6667, 0.6667, 0.259], ["H", 0.8333, 0.0, 0.259], ["H", 0.6667, 0.1667, 0.259], ["H", 0.8333, 0.5, 0.259], ["H", 0.0, 0.8333, 0.259], ["H", 0.0, 0.3333, 0.259], ["O", 0.7046, 0.3236, 0.87], ["Ta", 0.6537, 0.544, 0.6665], ["O", 0.7564, 0.9142, 0.9045], ["O", 0.4888, 0.8598, 0.9159], ["O", 0.5115, 0.4824, 0.6367], ["O", 0.5793, 0.6044, 0.8992], ["Ta", 0.5396, 0.0071, 0.7772], ["Ta", 0.4373, 0.2721, 0.7894], ["O", 0.4694, 0.0017, 0.6411], ["O", 0.8572, 0.6782, 0.9638], ["O", 0.8119, 0.6417, 0.6388], ["O", 0.7533, 0.9474, 0.8458], ["O", 0.2121, 0.4332, 0.7486], ["O", 0.0436, 0.8784, 0.9165], ["O", 0.3145, 0.2923, 0.6929], ["O", 0.9283, 0.268, 0.8644], ["O", 0.0176, 0.2033, 0.6925], ["Ta", 0.6862, 0.7661, 0.868], ["O", 0.5774, 0.356, 0.8191], ["Nb", 0.8948, 0.1372, 0.8358], ["O", 0.0042, 0.4002, 0.9134], ["Nb", 0.8538, 0.1322, 0.7232], ["O", 0.3123, 0.7269, 0.8639], ["O", 0.0058, 0.028, 0.6397], ["O", 0.2244, 0.1432, 0.8008], ["O", 0.4524, 0.6655, 0.7618], ["O", 0.6599, 0.8404, 0.9638], ["Ta", 0.4546, 0.2896, 0.7188], ["O", 0.3591, 0.1578, 0.8516], ["O", 0.1765, 0.6991, 0.9182], ["O", 0.0086, 0.4921, 0.637], ["O", 0.489, 0.4933, 0.9618], ["Nb", 0.6828, 0.976, 0.9335], ["O", 0.2983, 0.2272, 0.7511], ["O", 0.9639, 0.5233, 0.6857], ["O", 0.2433, 0.6266, 0.8109], ["O", 0.0251, 0.2409, 0.8039], ["Nb", 0.836, 0.3506, 0.6653], ["O", 0.5009, 0.5886, 0.6828], ["O", 0.1897, 0.8751, 0.8659], ["O", 0.5496, 0.2791, 0.7567], ["Ta", 0.3878, 0.5757, 0.7238], ["Ta", 0.4474, 0.4506, 0.9213], ["O", 0.7146, 0.1601, 0.8229], ["O", 0.4933, 0.4835, 0.7321], ["Ta", 0.1625, 0.2719, 0.7716], ["O", 0.2567, 0.8118, 0.6893], ["Ta", 0.3539, 0.8755, 0.8922], ["O", 0.7198, 0.0961, 0.7544], ["O", 0.1437, 0.8488, 0.8133], ["O", 0.308, 0.6574, 0.6395], ["O", 0.5195, 0.8546, 0.8015], ["Ta", 0.5369, 0.1801, 0.9371], ["O", 0.513, 0.0195, 0.9648], ["O", 0.4369, 0.121, 0.6987], ["Nb", 0.5733, 0.1918, 0.8417], ["O", 0.8788, 0.5583, 0.9084], ["O", 0.5416, 0.6623, 0.8362], ["O", 0.3024, 0.5017, 0.9119], ["O", 0.8147, 0.1303, 0.9627], ["O", 0.3139, 0.1447, 0.6392], ["O", 0.6696, 0.1491, 0.9174], ["O", 0.0162, 0.5375, 0.9635], ["O", 0.7877, 0.2411, 0.6997], ["O", 0.4914, 0.7787, 0.7098], ["O", 0.4928, 0.0219, 0.867], ["O", 0.6872, 0.3541, 0.6405], ["O", 0.1736, 0.3221, 0.6389], ["Nb", 0.1658, 0.6342, 0.6696], ["O", 0.7712, 0.959, 0.7054], ["O", 0.3167, 0.6583, 0.9647], ["O", 0.6494, 0.8335, 0.6406], ["O", 0.2473, 0.2318, 0.9178], ["O", 0.9997, 0.5592, 0.8521], ["Ta", 0.1819, 0.0261, 0.8367], ["O", 0.5249, 0.3263, 0.9149], ["Ta", 0.8976, 0.4255, 0.883], ["O", 0.167, 0.8173, 0.6393], ["O", 0.636, 0.4072, 0.6945], ["O", 0.3477, 0.1628, 0.9651], ["O", 0.0383, 0.0312, 0.9644], ["O", 0.4526, 0.0966, 0.8025], ["O", 0.9992, 0.1434, 0.7494], ["Ta", 0.1734, 0.5177, 0.9372], ["O", 0.8375, 0.2046, 0.6401], ["O", 0.4013, 0.9249, 0.7522], ["O", 0.344, 0.0262, 0.9185], ["O", 0.1607, 0.3672, 0.9637], ["Ta", 0.4247, 0.6409, 0.8028], ["O", 0.8281, 0.7377, 0.8606], ["O", 0.23, 0.546, 0.6955], ["O", 0.658, 0.322, 0.9654], ["Nb", 0.6315, 0.7986, 0.682], ["O", 0.0394, 0.0699, 0.8472], ["Ta", 0.1677, 0.7177, 0.8374], ["O", 0.1581, 0.0117, 0.6832], ["Nb", 0.3122, 0.9915, 0.6691], ["O", 0.7607, 0.7273, 0.6871], ["O", 0.1569, 0.8469, 0.9649], ["Nb", 0.1402, 0.1759, 0.6686], ["O", 0.3698, 0.4247, 0.7955], ["Ta", 0.0046, 0.7053, 0.9355], ["Nb", 0.1821, 0.0586, 0.9355]]}, "structure_after_r2scan": {"lattice_angstrom": [[9.228, 5.328, 0.0], [-9.228, 5.328, 0.0], [0.0, 0.0, 45.448]], "sites_fractional": [["Si", 0.0017, 0.4975, 0.6006], ["Si", 0.1641, 0.8292, 0.6033], ["Si", 0.0001, 0.003, 0.6041], ["Si", 0.169, 0.3304, 0.6028], ["Si", 0.3282, 0.6636, 0.6034], ["Si", 0.3292, 0.1612, 0.6028], ["Si", 0.5, 0.4963, 0.6011], ["Si", 0.661, 0.832, 0.6039], ["Si", 0.4931, 0.9988, 0.6046], ["Si", 0.6671, 0.3344, 0.6027], ["Si", 0.8312, 0.6646, 0.6027], ["Si", 0.8336, 0.1719, 0.6043], ["C", 0.1651, 0.6652, 0.5883], ["C", 0.3295, 0.9965, 0.5889], ["C", 0.1661, 0.1648, 0.5884], ["C", 0.3336, 0.4997, 0.5895], ["C", 0.4959, 0.8326, 0.5904], ["C", 0.4983, 0.3284, 0.5889], ["C", 0.6657, 0.6677, 0.5892], ["C", 0.8301, 0.0006, 0.5913], ["C", 0.6638, 0.1652, 0.5905], ["C", 0.8337, 0.4992, 0.5887], ["C", 0.9979, 0.8332, 0.5905], ["C", 0.0014, 0.3307, 0.5888], ["Si", 0.1667, 0.6667, 0.5473], ["Si", 0.3325, 0.9992, 0.5477], ["Si", 0.1665, 0.1661, 0.5475], ["Si", 0.3332, 0.5, 0.5477], ["Si", 0.499, 0.8332, 0.5482], ["Si", 0.4995, 0.3316, 0.5475], ["Si", 0.6667, 0.6675, 0.5476], ["Si", 0.8327, 0.0003, 0.5485], ["Si", 0.6658, 0.1661, 0.5482], ["Si", 0.8333, 0.4999, 0.5473], ["Si", 0.9999, 0.8336, 0.5482], ["Si", 0.0002, 0.3322, 0.5475], ["C", 0.1667, 0.5, 0.5339], ["C", 0.3333, 0.8333, 0.5339], ["C", 0.1667, 1.0, 0.5339], ["C", 0.3333, 0.3333, 0.5339], ["C", 0.5, 0.6667, 0.5339], ["C", 0.5, 0.1667, 0.5339], ["C", 0.6667, 0.5, 0.5339], ["C", 0.8333, 0.8333, 0.5339], ["C", 0.6667, 1.0, 0.5339], ["C", 0.8333, 0.3333, 0.5339], ["C", 0.0, 0.6667, 0.5339], ["C", 0.0, 0.1667, 0.5339], ["Si", 0.1667, 0.5, 0.4922], ["Si", 0.3333, 0.8333, 0.4922], ["Si", 0.1667, 1.0, 0.4922], ["Si", 0.3333, 0.3333, 0.4922], ["Si", 0.5, 0.6667, 0.4922], ["Si", 0.5, 0.1667, 0.4922], ["Si", 0.6667, 0.5, 0.4922], ["Si", 0.8333, 0.8333, 0.4922], ["Si", 0.6667, 1.0, 0.4922], ["Si", 0.8333, 0.3333, 0.4922], ["Si", 0.0, 0.6667, 0.4922], ["Si", 0.0, 0.1667, 0.4922], ["C", 0.1667, 0.6667, 0.4783], ["C", 0.3333, 0.0, 0.4783], ["C", 0.1667, 0.1667, 0.4783], ["C", 0.3333, 0.5, 0.4783], ["C", 0.5, 0.8333, 0.4783], ["C", 0.5, 0.3333, 0.4783], ["C", 0.6667, 0.6667, 0.4783], ["C", 0.8333, 0.0, 0.4783], ["C", 0.6667, 0.1667, 0.4783], ["C", 0.8333, 0.5, 0.4783], ["C", 0.0, 0.8333, 0.4783], ["C", 0.0, 0.3333, 0.4783], ["Si", 0.1667, 0.6667, 0.4368], ["Si", 0.3333, 0.0, 0.4368], ["Si", 0.1667, 0.1667, 0.4368], ["Si", 0.3333, 0.5, 0.4368], ["Si", 0.5, 0.8333, 0.4368], ["Si", 0.5, 0.3333, 0.4368], ["Si", 0.6667, 0.6667, 0.4368], ["Si", 0.8333, 0.0, 0.4368], ["Si", 0.6667, 0.1667, 0.4368], ["Si", 0.8333, 0.5, 0.4368], ["Si", 0.0, 0.8333, 0.4368], ["Si", 0.0, 0.3333, 0.4368], ["C", 1.0, 0.5, 0.423], ["C", 0.1667, 0.8333, 0.423], ["C", 0.0, 0.0, 0.423], ["C", 0.1667, 0.3333, 0.423], ["C", 0.3333, 0.6667, 0.423], ["C", 0.3333, 0.1667, 0.423], ["C", 0.5, 0.5, 0.423], ["C", 0.6667, 0.8333, 0.423], ["C", 0.5, 1.0, 0.423], ["C", 0.6667, 0.3333, 0.423], ["C", 0.8333, 0.6667, 0.423], ["C", 0.8333, 0.1667, 0.423], ["Si", 1.0, 0.5, 0.3814], ["Si", 0.1667, 0.8333, 0.3814], ["Si", 0.0, 0.0, 0.3814], ["Si", 0.1667, 0.3333, 0.3814], ["Si", 0.3333, 0.6667, 0.3814], ["Si", 0.3333, 0.1667, 0.3814], ["Si", 0.5, 0.5, 0.3814], ["Si", 0.6667, 0.8333, 0.3814], ["Si", 0.5, 1.0, 0.3814], ["Si", 0.6667, 0.3333, 0.3814], ["Si", 0.8333, 0.6667, 0.3814], ["Si", 0.8333, 0.1667, 0.3814], ["C", 0.1667, 0.6667, 0.3675], ["C", 0.3333, 0.0, 0.3675], ["C", 0.1667, 0.1667, 0.3675], ["C", 0.3333, 0.5, 0.3675], ["C", 0.5, 0.8333, 0.3675], ["C", 0.5, 0.3333, 0.3675], ["C", 0.6667, 0.6667, 0.3675], ["C", 0.8333, 0.0, 0.3675], ["C", 0.6667, 0.1667, 0.3675], ["C", 0.8333, 0.5, 0.3675], ["C", 0.0, 0.8333, 0.3675], ["C", 0.0, 0.3333, 0.3675], ["H", 0.1667, 0.6667, 0.344], ["H", 0.3333, 0.0, 0.344], ["H", 0.1667, 0.1667, 0.344], ["H", 0.3333, 0.5, 0.344], ["H", 0.5, 0.8333, 0.344], ["H", 0.5, 0.3333, 0.344], ["H", 0.6667, 0.6667, 0.344], ["H", 0.8333, 0.0, 0.344], ["H", 0.6667, 0.1667, 0.344], ["H", 0.8333, 0.5, 0.344], ["H", 0.0, 0.8333, 0.344], ["H", 0.0, 0.3333, 0.344], ["Si", 0.0019, 0.5053, 0.9995], ["Si", 0.1675, 0.8362, 0.0005], ["Si", 0.0053, 0.0042, 0.0001], ["Si", 0.1662, 0.3383, 0.9997], ["Si", 0.3331, 0.6676, 0.0002], ["Si", 0.3373, 0.1672, 0.0012], ["Si", 0.499, 0.4988, 0.999], ["Si", 0.6669, 0.8334, 0.0001], ["Si", 0.5023, 0.0016, 0.0008], ["Si", 0.6684, 0.3325, 0.0011], ["Si", 0.837, 0.6691, 0.9994], ["Si", 0.8314, 0.1613, 0.9984], ["C", 0.1677, 0.6693, 0.0141], ["C", 0.3348, 0.0002, 0.0144], ["C", 0.1708, 0.1722, 0.0133], ["C", 0.3351, 0.5013, 0.0136], ["C", 0.5005, 0.8337, 0.0137], ["C", 0.502, 0.3352, 0.0138], ["C", 0.6671, 0.6656, 0.0122], ["C", 0.8358, 0.9991, 0.0135], ["C", 0.6693, 0.1668, 0.0143], ["C", 0.8345, 0.5016, 0.0133], ["C", 0.0008, 0.8357, 0.014], ["C", 0.997, 0.3336, 0.0124], ["Si", 0.1668, 0.6672, 0.0554], ["Si", 0.3334, 0.9996, 0.0556], ["Si", 0.1675, 0.168, 0.0552], ["Si", 0.3337, 0.5, 0.0552], ["Si", 0.4998, 0.8333, 0.0553], ["Si", 0.5001, 0.3338, 0.0554], ["Si", 0.6667, 0.6662, 0.0548], ["Si", 0.8338, 0.9998, 0.0551], ["Si", 0.6676, 0.1666, 0.0554], ["Si", 0.8338, 0.5002, 0.0552], ["Si", 0.9997, 0.8336, 0.0554], ["Si", 0.9987, 0.3331, 0.0547], ["C", 0.1667, 0.5, 0.0691], ["C", 0.3333, 0.8333, 0.0691], ["C", 0.1667, 1.0, 0.0691], ["C", 0.3333, 0.3333, 0.0691], ["C", 0.5, 0.6667, 0.0691], ["C", 0.5, 0.1667, 0.0691], ["C", 0.6667, 0.5, 0.0691], ["C", 0.8333, 0.8333, 0.0691], ["C", 0.6667, 1.0, 0.0691], ["C", 0.8333, 0.3333, 0.0691], ["C", 0.0, 0.6667, 0.0691], ["C", 0.0, 0.1667, 0.0691], ["Si", 0.1667, 0.5, 0.1108], ["Si", 0.3333, 0.8333, 0.1108], ["Si", 0.1667, 1.0, 0.1108], ["Si", 0.3333, 0.3333, 0.1108], ["Si", 0.5, 0.6667, 0.1108], ["Si", 0.5, 0.1667, 0.1108], ["Si", 0.6667, 0.5, 0.1108], ["Si", 0.8333, 0.8333, 0.1108], ["Si", 0.6667, 1.0, 0.1108], ["Si", 0.8333, 0.3333, 0.1108], ["Si", 0.0, 0.6667, 0.1108], ["Si", 0.0, 0.1667, 0.1108], ["C", 0.1667, 0.6667, 0.1247], ["C", 0.3333, 0.0, 0.1247], ["C", 0.1667, 0.1667, 0.1247], ["C", 0.3333, 0.5, 0.1247], ["C", 0.5, 0.8333, 0.1247], ["C", 0.5, 0.3333, 0.1247], ["C", 0.6667, 0.6667, 0.1247], ["C", 0.8333, 0.0, 0.1247], ["C", 0.6667, 0.1667, 0.1247], ["C", 0.8333, 0.5, 0.1247], ["C", 0.0, 0.8333, 0.1247], ["C", 0.0, 0.3333, 0.1247], ["Si", 0.1667, 0.6667, 0.1662], ["Si", 0.3333, 0.0, 0.1662], ["Si", 0.1667, 0.1667, 0.1662], ["Si", 0.3333, 0.5, 0.1662], ["Si", 0.5, 0.8333, 0.1662], ["Si", 0.5, 0.3333, 0.1662], ["Si", 0.6667, 0.6667, 0.1662], ["Si", 0.8333, 0.0, 0.1662], ["Si", 0.6667, 0.1667, 0.1662], ["Si", 0.8333, 0.5, 0.1662], ["Si", 0.0, 0.8333, 0.1662], ["Si", 0.0, 0.3333, 0.1662], ["C", 1.0, 0.5, 0.1799], ["C", 0.1667, 0.8333, 0.1799], ["C", 0.0, 0.0, 0.1799], ["C", 0.1667, 0.3333, 0.1799], ["C", 0.3333, 0.6667, 0.1799], ["C", 0.3333, 0.1667, 0.1799], ["C", 0.5, 0.5, 0.1799], ["C", 0.6667, 0.8333, 0.1799], ["C", 0.5, 1.0, 0.1799], ["C", 0.6667, 0.3333, 0.1799], ["C", 0.8333, 0.6667, 0.1799], ["C", 0.8333, 0.1667, 0.1799], ["Si", 1.0, 0.5, 0.2216], ["Si", 0.1667, 0.8333, 0.2216], ["Si", 0.0, 0.0, 0.2216], ["Si", 0.1667, 0.3333, 0.2216], ["Si", 0.3333, 0.6667, 0.2216], ["Si", 0.3333, 0.1667, 0.2216], ["Si", 0.5, 0.5, 0.2216], ["Si", 0.6667, 0.8333, 0.2216], ["Si", 0.5, 1.0, 0.2216], ["Si", 0.6667, 0.3333, 0.2216], ["Si", 0.8333, 0.6667, 0.2216], ["Si", 0.8333, 0.1667, 0.2216], ["C", 0.1667, 0.6667, 0.2355], ["C", 0.3333, 0.0, 0.2355], ["C", 0.1667, 0.1667, 0.2355], ["C", 0.3333, 0.5, 0.2355], ["C", 0.5, 0.8333, 0.2355], ["C", 0.5, 0.3333, 0.2355], ["C", 0.6667, 0.6667, 0.2355], ["C", 0.8333, 0.0, 0.2355], ["C", 0.6667, 0.1667, 0.2355], ["C", 0.8333, 0.5, 0.2355], ["C", 0.0, 0.8333, 0.2355], ["C", 0.0, 0.3333, 0.2355], ["H", 0.1667, 0.6667, 0.259], ["H", 0.3333, 0.0, 0.259], ["H", 0.1667, 0.1667, 0.259], ["H", 0.3333, 0.5, 0.259], ["H", 0.5, 0.8333, 0.259], ["H", 0.5, 0.3333, 0.259], ["H", 0.6667, 0.6667, 0.259], ["H", 0.8333, 0.0, 0.259], ["H", 0.6667, 0.1667, 0.259], ["H", 0.8333, 0.5, 0.259], ["H", 0.0, 0.8333, 0.259], ["H", 0.0, 0.3333, 0.259], ["O", 0.7202, 0.3066, 0.8699], ["Ta", 0.6583, 0.5462, 0.6659], ["O", 0.7614, 0.9138, 0.9057], ["O", 0.4923, 0.8517, 0.9169], ["O", 0.5164, 0.4819, 0.6362], ["O", 0.585, 0.6036, 0.9007], ["Ta", 0.5896, 0.0216, 0.7772], ["Ta", 0.4655, 0.2855, 0.79], ["O", 0.472, 0.0006, 0.6405], ["O", 0.8573, 0.6724, 0.9633], ["O", 0.815, 0.6459, 0.6386], ["O", 0.7716, 0.947, 0.8475], ["O", 0.197, 0.3775, 0.7454], ["O", 0.0442, 0.8688, 0.9161], ["O", 0.3238, 0.2935, 0.6933], ["O", 0.9564, 0.2773, 0.8606], ["O", 0.0246, 0.1931, 0.6921], ["Ta", 0.6924, 0.7635, 0.869], ["O", 0.602, 0.3467, 0.8204], ["Nb", 0.9138, 0.1303, 0.835], ["O", 0.0101, 0.3926, 0.9126], ["Nb", 0.8682, 0.1314, 0.7212], ["O", 0.3125, 0.7149, 0.8659], ["O", 0.0118, 0.0277, 0.6395], ["O", 0.2495, 0.1504, 0.8007], ["O", 0.401, 0.6311, 0.7597], ["O", 0.6619, 0.8359, 0.9642], ["Ta", 0.4691, 0.2896, 0.7186], ["O", 0.38, 0.1524, 0.8503], ["O", 0.1811, 0.6939, 0.9184], ["O", 0.0083, 0.4909, 0.6369], ["O", 0.4906, 0.4886, 0.9621], ["Nb", 0.6865, 0.9739, 0.9347], ["O", 0.3154, 0.2026, 0.75], ["O", 0.9623, 0.5341, 0.6844], ["O", 0.2729, 0.6363, 0.8119], ["O", 0.0264, 0.2042, 0.8], ["Nb", 0.8361, 0.3554, 0.6652], ["O", 0.4961, 0.5803, 0.6811], ["O", 0.2007, 0.8719, 0.8654], ["O", 0.578, 0.3067, 0.7565], ["Ta", 0.3715, 0.5486, 0.7216], ["Ta", 0.4523, 0.4473, 0.9217], ["O", 0.73, 0.1455, 0.8219], ["O", 0.497, 0.4797, 0.7309], ["Ta", 0.1511, 0.2141, 0.7667], ["O", 0.2654, 0.8115, 0.6889], ["Ta", 0.357, 0.866, 0.8939], ["O", 0.7736, 0.1325, 0.757], ["O", 0.1648, 0.8506, 0.8123], ["O", 0.3066, 0.6554, 0.6394], ["O", 0.5709, 0.8478, 0.7939], ["Ta", 0.5368, 0.1759, 0.9374], ["O", 0.5141, 0.0147, 0.9648], ["O", 0.4498, 0.1251, 0.6967], ["Nb", 0.5861, 0.1748, 0.8413], ["O", 0.8881, 0.5535, 0.9068], ["O", 0.5487, 0.6672, 0.8379], ["O", 0.3045, 0.4934, 0.9121], ["O", 0.8182, 0.1299, 0.9629], ["O", 0.3164, 0.1451, 0.639], ["O", 0.667, 0.1419, 0.9178], ["O", 0.0171, 0.5317, 0.963], ["O", 0.8075, 0.2497, 0.6997], ["O", 0.4727, 0.7544, 0.7098], ["O", 0.4993, 0.0065, 0.8667], ["O", 0.6864, 0.354, 0.6399], ["O", 0.1794, 0.3207, 0.6386], ["Nb", 0.1647, 0.6338, 0.669], ["O", 0.7443, 0.9609, 0.7053], ["O", 0.3188, 0.6539, 0.9646], ["O", 0.6446, 0.8268, 0.6404], ["O", 0.2439, 0.2185, 0.9176], ["O", 0.0083, 0.5567, 0.85], ["Ta", 0.2008, 0.0221, 0.8361], ["O", 0.5241, 0.319, 0.9141], ["Ta", 0.912, 0.4223, 0.8814], ["O", 0.1692, 0.818, 0.6392], ["O", 0.6503, 0.4091, 0.6932], ["O", 0.3488, 0.1584, 0.9649], ["O", 0.0366, 0.0255, 0.9643], ["O", 0.4818, 0.0936, 0.8008], ["O", 0.9964, 0.0816, 0.7452], ["Ta", 0.1765, 0.5107, 0.9377], ["O", 0.8369, 0.2076, 0.6402], ["O", 0.4704, 0.9605, 0.7482], ["O", 0.3463, 0.0189, 0.9184], ["O", 0.1603, 0.3607, 0.9639], ["Ta", 0.4465, 0.6431, 0.8008], ["O", 0.829, 0.7275, 0.8612], ["O", 0.2138, 0.5283, 0.6941], ["O", 0.659, 0.3191, 0.9652], ["Nb", 0.6163, 0.79, 0.6819], ["O", 0.0589, 0.0654, 0.8468], ["Ta", 0.1814, 0.7148, 0.8373], ["O", 0.1664, 0.0107, 0.6829], ["Nb", 0.3201, 0.9896, 0.6685], ["O", 0.7532, 0.7293, 0.6871], ["O", 0.1581, 0.8438, 0.9645], ["Nb", 0.1525, 0.1737, 0.6672], ["O", 0.4327, 0.4477, 0.7942], ["Ta", 0.0039, 0.696, 0.9356], ["Nb", 0.1801, 0.048, 0.9359]]}, "definitions": "The barrier for holes is the channel's valence edge less the insulator's, and that for electrons is the insulator's conduction edge less the channel's. By our own rule, the glass's valence edge passes over one filled level for every 20 anions, which in oxides usually puts it 0.2 to 0.7 eV under the highest, and with nitrogen can put it further. Its conduction edge passes over up to as many empty levels that are spread over fewer than ten atoms.", "run_times": ["r²SCAN and HSE06 on the channel's crystal (8 atoms): 8 s on 16 vCPUs (Intel Xeon).", "melt, quench and vibrations of the glass with PET-MAD, 6 runs (98 atoms): 1,461 to 2,230 s each on 4 vCPUs (AMD EPYC).", "r²SCAN relaxation of the glass in the DFT code, 6 runs (98 atoms): 199 to 407 s each on 16 vCPUs (AMD EPYC).", "levels of the glass in the DFT code, once with HSE06 and twice with dielectric-dependent PBE0, 6 runs (98 atoms): 219 to 662 s each on 16 vCPUs (AMD EPYC, Intel Xeon).", "melt and quench of the insulator on the channel with PET-MAD, 10 runs (271 atoms): 981 to 1,884 s each on 16 vCPUs (AMD EPYC, Intel Xeon).", "r²SCAN relaxation of the stack in the DFT code, 10 runs (367 atoms): 191 to 363 s each on 16 vCPUs (AMD EPYC)."]}